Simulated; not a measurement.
{"material": "amorphous Bi₆₈Ga₂₂Pb₁₀ oxide", "nominal_atomic_percent": {"Bi": 27.76, "Ga": 8.98, "O": 59.18, "Pb": 4.08}, "how_its_cells_were_made": "The learned potential PET-MAD-S 1.6 cooled 6 melts of about 100 atoms (starting temperature 3700 to 4100 K) at 82 to 90 K/ps, with its pressure corrected to DFT's, to 45% of their starting temperature, and then to 300 K in a few ps. VASP, in r²SCAN+rVV10 without spin, then relaxed each glass's atoms and volume at 0 K. Springs kept the hot anions from pairing. So fast a quench leaves more disorder than a real glass has, and the composition may really crystallise or unmix.", "cells": 6, "density": {"method": "The volume that VASP's r²SCAN+rVV10 gave after the learned potential's quench.", "known_error": "It was 4% from the measured density (root mean square) in 45 oxide glasses and dense films.", "g_per_cm3": 7.71}, "thermal_conductivity": {"method": "Calculated by the harmonic theory of Allen and Feldman, in r²SCAN+rVV10 without spin, by our plane-wave PAW DFT code. That relaxed each cell's atoms again at its volume, to 0.003 eV/Å, and found its force constants by perturbation theory, at 500 eV and Γ. They were interpolated to 4×4×4 wavevectors, with the long-ranged forces of the Born charges. A mode's diffusivity sums its couplings to the others by the heat flux, and we gave that sum's delta function a Gaussian's standard deviation of 0.75 to 0.79 meV, which is four spacings of the lower half of the modes. The modes have Bose–Einstein statistics, and the structure is frozen at every temperature. Anharmonicity, the long free paths of sound waves, any electrons' heat and a film's interfaces are left out.", "known_error": "It usually reads low, and it failed its check on films. For about 55 bulk oxide glasses at room temperature, it gave a median 0.8 of the measured value, and 0.65 to 1.1 for eight in ten. About a quarter of those were measured as diffusivities, which we multiplied by our own heat capacities. For 19 oxide and nitride films the median was 0.8 too, but that range was 0.5 to 1.6, and it predicted the changes between one laboratory's films no better than assuming none. In–Zn and In–Ga–Zn oxides read 0.45 to 0.75, and no oxide of Hf or Zr could be checked. Other temperatures are nearly unchecked, and the cold values can be much lower still, as Si₃N₄'s was at 100 K.", "numerical_tests": "In tests on three to fourteen oxide cells each, other k-points, a higher cutoff or HSE06 moved the value at 300 K by under 2%. Twice the atoms moved Al₂O₃'s by 2%, and SiO₂'s by −1 ± 8%. VASP's force constants, with our own sum, agreed within 3% in two cells.", "cautions": ["Some of these results are doubtful; see the notes after them."], "at_300_k_w_per_m_k": 0.433, "its_standard_error_over_the_cells": 0.01, "by_cell_at_300_k_w_per_m_k": {"1": 0.46, "2": 0.418, "3": 0.422, "4": 0.466, "5": 0.401, "6": 0.43}, "thermal_diffusivity_at_300_k_mm2_per_s": 0.223, "by_temperature_w_per_m_k": {"100 K": 0.253, "150 K": 0.324, "200 K": 0.374, "250 K": 0.409, "300 K": 0.433, "400 K": 0.462, "500 K": 0.477, "600 K": 0.486}, "notes_on_the_results": {"cautions": ["In cells 1 and 2, some interpolated modes away from Γ are imaginary, and are left out."]}}, "minimum_thermal_conductivity": {"method": "Cahill and Pohl's formula, for comparison, with the speeds of sound from Voigt's averages of VASP's r²SCAN+rVV10 elastic constants. For those a learned potential proposed how the ions follow a strain.", "known_error": "For about 75 oxides and nitrides, the value at 300 K was a median 1.0 times the measured one, and 0.7 to 1.6 for eight in ten. Such cells' Young's moduli average about a fifth under the measured ones, so the speeds are probably a tenth low.", "longitudinal_and_transverse_speeds_km_per_s": [2.65, 1.46], "at_300_k_w_per_m_k": 0.44, "at_high_temperature_w_per_m_k": 0.46}, "thermodynamics": {"method": "Our harmonic sums over the same r²SCAN+rVV10 modes of our DFT code, at constant volume.", "known_error": "They weren't checked against measurements. They leave out anharmonicity, expansion, the glass transition and the configurational entropy.", "heat_capacity_j_per_g_k": {"100 K": 0.138, "150 K": 0.182, "200 K": 0.213, "250 K": 0.236, "300 K": 0.251, "400 K": 0.271, "500 K": 0.281, "600 K": 0.288}, "vibrational_entropy_at_300_k_j_per_k_and_mole_of_atoms": 28.4, "zero_point_energy_mev_per_atom": 52.3}, "vibrations": {"method": "Our sums over the same harmonic r²SCAN+rVV10 modes and Allen–Feldman diffusivities of our DFT code, with the cells pooled. A participation ratio is 1 where all atoms share a mode's energy equally.", "known_error": "They weren't checked against measurements. In four cells of various glasses, VASP's wavenumbers agreed within about 5 cm⁻¹ (root mean square). So small a cell describes the lowest band poorly, and overstates a localised mode's participation ratio.", "columns": ["per cent of the modes", "their mean diffusivity in mm²/s", "per cent of the conductivity at 300 K", "their mean participation ratio at Γ", "per cent of the infrared intensity at Γ, by the Born charges of every cell"], "by_wavenumber_per_cm": {"0 to 50": [8.4, 0.366, 16.6, 0.25, 0.7], "50 to 100": [15.6, 0.224, 18.8, 0.26, 2.0], "100 to 150": [11.8, 0.171, 10.6, 0.33, 4.3], "150 to 200": [8.9, 0.197, 9.0, 0.34, 6.8], "200 to 250": [8.2, 0.22, 8.9, 0.3, 10.3], "250 to 300": [6.4, 0.235, 7.1, 0.27, 9.8], "300 to 350": [5.4, 0.22, 5.2, 0.22, 9.7], "350 to 400": [5.7, 0.217, 5.1, 0.2, 11.7], "400 to 450": [5.8, 0.24, 5.4, 0.2, 10.5], "450 to 500": [5.3, 0.23, 4.4, 0.2, 9.6], "500 to 550": [4.5, 0.231, 3.4, 0.18, 8.0], "550 to 600": [4.7, 0.205, 2.9, 0.17, 5.8], "600 to 650": [4.1, 0.154, 1.7, 0.14, 5.4], "650 to 700": [3.0, 0.104, 0.8, 0.09, 3.7], "700 to 750": [1.7, 0.035, 0.1, 0.04, 1.4], "750 to 800": [0.4, 0.03, 0.0, 0.03, 0.4], "800 to 850": [0.1, 0.005, 0.0, 0.01, 0.1]}}, "dielectric_response": {"method": "Perturbation theory in r²SCAN+rVV10 by our DFT code, on a shifted 2×2×2 mesh, with the ions' part from the harmonic modes at Γ. One soft mode can dominate that part in a cell, so these are medians over every cell.", "known_error": "These weren't themselves checked against measurements. In 356 oxide cells both constants were a median 2% above those of a method in VASP, whose static constant erred by about 25% against measured oxides. That one was 1.6 to 1.8 times too high for five of nine films with much La or Zr, and only 0.4 to 0.6 of the four highest measured constants, those of Nb₂O₅, SrTa₂O₆, LaLuO₃ and a bismuth borate.", "electronic_dielectric_constant": 4.81, "static_dielectric_constant": 23.7, "mean_born_charges_e": {"Bi": 3.76, "Ga": 2.96, "O": -2.41, "Pb": 2.9}}, "run_times": ["r²SCAN+rVV10 relaxation, perturbation theory with a field and Allen–Feldman sums in our DFT code, 6 runs (98 to 103 atoms): 773 to 976 s each on 16 vCPUs (AMD EPYC)."]}